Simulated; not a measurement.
{"formula": "ZnMn2CrO6", "space_group": "P1", "property": "relaxed structure and formation energy", "method": {"name": "r²SCAN+U (U = 1.7 eV on Mn and 1 eV on Cr)", "program": "dft", "known_error": "On oxides and halides with a U in our tests, it missed measured formation enthalpies by 0.03 eV per atom and volumes by 1% on average. Its competing phases and elements may have used one too. Put on one zero, their energies agreed within 0.13 meV per atom in nine of ten, but about one magnetic run in fifty ended in another state."}, "notes": ["A learned potential took the relaxation's first steps, and DFT finished it. No distortion of lower symmetry was looked for, except any that an order of spins or orbitals brings, so the crystal may be unstable against one.", "The hull is built from a list of measured and predicted phases of these elements, in the same method. Most of those were relaxed by a learned potential and then loosely by DFT, which in a few left the potential's cell as it was.", "The energies of the metals with a U, and of O₂, F₂ and Cl₂, each have a shift that is fitted to measured formation enthalpies.", "A label such as Mn1 counts that element's sites, in the structure's order.", "The formation energy is relative to hcp Zn, Mn's fitted energy, Cr's fitted energy and O₂'s fitted energy.", "Our list of phases has no other structure of this formula, so none was compared.", "r²SCAN+U can choose the wrong magnetic order, or give one to a crystal that really has none."], "caution": "Some of these results are doubtful; see the notes after them.", "values": {"formation_energy_eV_per_atom": -1.978, "energy_above_hull_meV_per_atom": 57, "band_gap_eV": 0.0, "states_at_fermi_level_per_eV_per_atom": 0.07, "unenhanced_sommerfeld_coefficient_mJ_per_K2_per_mol_of_atoms": 0.16, "density_g_per_cm3": 5.42, "volume_Å3_per_atom": 9.9, "magnetic_order": "ferromagnetic", "kind_of_order_is_decided_in_this_method": false, "net_moment_μB_per_formula_unit": 10.0, "dimensions_of_bonding": 3, "is_polar": true, "nearest_neighbours_Å": {"Mn–O": 1.89, "Cr–O": 1.95, "Zn–O": 1.96}, "neighbours": {"Zn": "6 O at 1.96 to 2.45 Å [ZnO₆ octahedron, uneven bonds, angles 70 to 110°]", "Mn1": "6 O at 1.91 to 2.27 Å [MnO₆ octahedron, uneven bonds, angles 76 to 101°]", "Mn2": "6 O at 1.89 to 1.95 Å [MnO₆ octahedron, angles 84 to 97°]", "Cr": "6 O at 1.95 to 2.00 Å [CrO₆ octahedron, angles 80 to 102°]", "O1, O3 and O6": "2 Mn at 1.92 to 2.08 Å, 1 Zn at 1.99 to 2.18 Å and 1 Cr at 1.95 to 2.00 Å", "O2 and O4": "2 Mn at 1.91 to 1.94 Å, 1 Cr at 1.96 to 1.97 Å and 1 Zn at 2.23 to 2.45 Å", "O5": "2 Mn at 1.89 and 2.27 Å, 1 Zn at 1.96 Å and 1 Cr at 1.96 Å"}, "shortest_distances_of_other_pairs_Å": {"Mn–Cr": 2.74, "Zn–Mn": 2.88, "Zn–Cr": 3.47, "Mn–Mn": 3.51}, "lowest_mixture_of_other_formulas": [{"formula": "Zn2Mn3O8", "space_group": "Pmn2_1", "share_of_atoms": 0.433, "formation_energy_eV_per_atom": -1.84, "structure_is_by_analogy": true}, {"formula": "Mn3CrO6", "space_group": "Ia-3", "share_of_atoms": 0.333, "formation_energy_eV_per_atom": -2.129, "structure_is_from": "our own calculations"}, {"formula": "ZnCr2O4", "space_group": "Fd-3m", "share_of_atoms": 0.233, "formation_energy_eV_per_atom": -2.261, "structure_is_from": "the Materials Project"}], "energy_above_that_mixture_meV_per_atom": 57}, "structure": {"cell": {"a": 4.938, "b": 5.021, "c": 5.299, "alpha": 63.14, "beta": 89.59, "gamma": 61.29}, "sites": [["Zn", "1a", 0, 0, 0], ["Mn", "1a", 0.2656, 0.4667, 0.8317], ["Mn", "1a", 0.7793, 0.4397, 0.3688], ["Cr", "1a", 0.4679, 0.0592, 0.4328], ["O", "1a", 0.062, 0.2755, 0.1439], ["O", "1a", 0.1706, 0.2665, 0.6335], ["O", "1a", 0.4078, 0.5266, 0.152], ["O", "1a", 0.548, 0.5804, 0.6264], ["O", "1a", 0.6747, 0.9125, 0.162], ["O", "1a", 0.8592, 0.9733, 0.6275]], "relaxed_in": "r²SCAN+U (U = 1.7 eV on Mn and 1 eV on Cr)", "before_relaxation": {"source": "a calculated one from the Alexandria database", "space_group": "P1", "cell": {"a": 5.039, "b": 5.102, "c": 5.394, "alpha": 63.05, "beta": 89.81, "gamma": 61.2}, "sites": [["Zn", "1a", 0, 0, 0], ["Mn", "1a", 0.2708, 0.4617, 0.8345], ["Mn", "1a", 0.7828, 0.4371, 0.3691], ["Cr", "1a", 0.4717, 0.0556, 0.4362], ["O", "1a", 0.0665, 0.2712, 0.1459], ["O", "1a", 0.1744, 0.2627, 0.6363], ["O", "1a", 0.408, 0.5252, 0.153], ["O", "1a", 0.5547, 0.5737, 0.6307], ["O", "1a", 0.6739, 0.9154, 0.1607], ["O", "1a", 0.8662, 0.9665, 0.6307]]}}, "notes_on_the_results": {"notes": ["The states at the Fermi level are averaged over about 0.1 eV. Its bands overlap so little that this average may be what gives it most of them, so they and the Sommerfeld coefficient are only rough.", "Through its 6 O, Zn shares a face with 1 Mn, edges with 3 Mn, and corners with 3 Mn and 6 Cr. Through its 6 O, Mn1 shares a face with 1 Cr, edges with 3 Zn, and corners with 6 Mn (Mn–O–Mn 131 to 142°) and 3 Cr. Through its 6 O, Mn2 shares a face with 1 Zn, edges with 3 Cr, and corners with 3 Zn and 6 Mn (Mn–O–Mn 131 to 142°). Through its 6 O, Cr shares a face with 1 Mn, edges with 3 Mn, and corners with 6 Zn and 3 Mn.", "The gap depends on the magnetic order: on the k-points of the final runs in r²SCAN+U, an order with opposed spins at +13.1 meV per Mn or Cr atom has a gap of about 0.7 eV, where the given order has none.", "Occupations of the d shells' natural orbitals, out of 1 for each spin, with U = 1 eV on Cr and 1.7 eV on Mn: Mn1, majority 0.99 × 3, 0.94, 0.56 and minority 0.21, 0.15, 0.08, 0.06 × 2; Mn2, majority 0.99 × 3, 0.57, 0.56 and minority 0.28, 0.27, 0.11, 0.10 × 2; Cr, majority 0.97, 0.95, 0.94, 0.33, 0.32 and minority 0.25, 0.24, 0.10 × 2, 0.09.", "The electrons with a U may settle in several states, and this is the lowest that a search found in this cell.", "It has no gap, as the valence and conduction bands overlap, by at least 0.11 eV.", "The crystal comes out as a metal with its U, which suits insulators: a U favours moments, and an order of charges or orbitals that would open a gap can be missed."]}, "run_times": {"relaxation_and_ground_state": ["The learned potential PET-OMat, first guess at the structure, which DFT may not use (10 atoms): 10 s on 4 vCPUs (AMD EPYC).", "r²SCAN+U single point, 12 runs (10 atoms, spin-polarised): from 15 s (48 k-points, light settings) to 34 s (100 k-points) on 4 vCPUs (AMD EPYC), summing to 4.4 min.", "r²SCAN+U single point, 44 runs (spin-polarised): from 11 s (10 atoms, 216 k-points, light settings) to 2.2 min (20 atoms, 500 k-points) on 16 vCPUs, summing to 20 min.", "r²SCAN+U search for the lowest filling of the orbitals, 2 runs (10 atoms, 3×3×3 k-mesh, spin-polarised, light settings): 14 to 32 s each on 4 vCPUs (AMD EPYC).", "r²SCAN+U relaxation, 6 runs (spin-polarised): from 47 s (20 atoms, 108 k-points, 8 steps) to 74 s (10 atoms, 432 k-points, 8 steps) on 16 vCPUs (AMD EPYC), summing to 5.8 min.", "r²SCAN+U single point with band energies, 5 runs (10 atoms, 10×10×10 k-mesh, spin-polarised): from 51 s (bands at 22 k-points) to 1.8 min (bands at 532 k-points) on 16 vCPUs (AMD EPYC), summing to 6.0 min.", "Together these used 8.9 vCPU-hours."]}}